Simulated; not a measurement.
{"formula": "La3Ga", "space_group": "Pm-3m", "property": "electron–phonon coupling and superconductivity", "method": {"name": "Harmonic phonons and their coupling to the electrons by linear response in r²SCAN, without spin–orbit coupling, and then the isotropic Eliashberg equations, with an assumed μ* of 0.13, the conventional value (arXiv:cond-mat/9604124), which we take at the phonons' root mean square energy", "program": "dft", "known_error": "In our tests on 39 superconductors it gave 0.3 to 5.5 times the measured transition temperature, and typically 1.3 times, on 20 its λ was typically 1.5 times the value inferred from experiment, and a few metals that hardly superconduct, or don't, got transitions of up to 12 K."}, "notes": ["The mesh of phonons stands for a supercell 15 Å wide. The electrons' smearing of 0.4 eV, with which the phonons were calculated, can hide a weak charge-density wave. For the sums over the Fermi surface, the phonons and their coupling were interpolated onto a much denser mesh.", "Our own script gets the gap at 0 K, which is Δ and not 2Δ, from the isotropic transition by Mitrović's fit, the coherence length from that gap, and the penetration depth from λ and the plasma energy, as means over directions for a crystal without defects.", "The remaining notes are on the crystal's structure and ground state.", "A real form can lie above another if it is made at high pressure or temperature. DFT can also misrank two forms, as r²SCAN puts rutile above anatase, and hcp Co above bcc."], "caution": "Some of these results are doubtful; see the notes after them.", "structure": {"cell": {"a": 4.933}, "sites": [["La", "3c", 0, 0.5, 0.5], ["Ga", "1a", 0, 0, 0]], "relaxed_in": "r²SCAN", "starting_structure": "a calculated one from the Materials Project"}, "values": {"electron_phonon_coupling_lambda": 3.8, "lambda_by_the_element_that_moves": {"La": 3.59, "Ga": 0.21}, "three_lowest_branches_share_of_lambda_percent": 51, "most_strongly_coupled_share_of_the_zone_that_gives_half_of_lambda_percent": 37, "superconducting_temperature_K": 16, "superconducting_temperature_at_other_mu_star_K": {"0.10": 18, "0.16": 15}, "superconducting_temperature_anisotropic_K": 16, "superconducting_temperature_by_mcmillans_formula_K": 11, "superconducting_temperature_by_allen_and_dynes_formula_K": 16, "superconducting_gap_meV": 3.8, "gap_spread_percent": 16, "london_penetration_depth_nm": 100, "coherence_length_nm": 4.1, "sommerfeld_coefficient_with_phonon_enhancement_mJ_per_K2_per_mol_of_formula_units": 74, "states_of_both_spins_at_fermi_level_per_eV_per_atom": 1.63, "plasma_energy_eV": 4.3, "root_mean_square_fermi_speed_1e6_m_per_s": 0.36, "coupling_weighted_logarithmic_mean_phonon_energy_meV": 5.2, "coupling_weighted_root_mean_square_phonon_energy_meV": 6.3, "lambda_times_mean_square_phonon_energy_meV2": 150, "phonon_energy_below_which_half_of_lambda_lies_meV": 4.7, "highest_phonon_energy_meV": 14}, "measured": ["Measured: superconducting temperature 5.84 K (Cu3Au type)."], "ground_state": {"method": "r²SCAN", "program": "dft", "energy_above_hull_meV_per_atom": 72, "magnetic_order": "none"}, "notes_on_the_results": {"notes": ["The density of states is averaged over much less than 0.1 eV, and a mean over that range differs from it.", "The anisotropic transition temperature is from equations that let the gap vary over the Fermi surface, and follow the density of states away from the Fermi level. At a quarter of that temperature, the middle 90% of the states at the Fermi level have gaps of 3.72 to 4.38 meV, a spread of 16% of their mean.", "With an eighth of the points on the mesh for the Fermi surface, λ comes out within 1%, and the transition within 0.1 K. The full mesh's density of states is within 3% of the converged one. The phonons' own mesh wasn't refined. The phonons were calculated directly at none of the wavevectors that would double the primitive cell, so an instability there could be missed.", "Its λ is over 1.3, and one so large is often overstated. In our test, three compounds with one got about two to four times the λ that measurements give. The Fermi level lies on a narrow peak, where the density of states is 39% above its mean over about 0.2 eV either way. The smeared phonons don't feel that peak, and scattering would wash it out, so λ may be too high. Spin fluctuations are left out, and if they are strong here they would lower the transition, or remove it.", "The remaining notes are on the crystal's structure and ground state.", "The crystal lies 72 meV per atom above another structure of this formula, one from our own calculations in space group P2_1/c."]}, "run_times": {"this_property": ["r²SCAN single point (4 atoms, 5×5×5 k-mesh): 11 s on 4 vCPUs (Intel Xeon).", "r²SCAN relaxation, 2 runs (4 atoms, 2 steps): 18 s (500 k-points) and 21 s (2,048 k-points) on 4 vCPUs (Intel Xeon).", "r²SCAN DFPT electron–phonon coupling with its ground state, Boltzmann resistivity and Eliashberg equations (4 atoms, 9×9×9 k-mesh, 3×3×3 q-mesh, 20×20×20 fine k- and q-mesh): 12 min on 16 vCPUs (Intel Xeon).", "Together these used 3.2 vCPU-hours."]}}